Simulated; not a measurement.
{"formula": "RbTcO3", "space_group": "P-1", "property": "orbital make-up of the electronic states", "method": {"name": "r²SCAN, with Löwdin's projections of the states", "program": "our DFT code", "known_error": "In our tests on 61 crystals, our DFT code and VASP agreed within 0.05 eV on a centre and 1 point on a share nine times in ten, but another choice of orbitals often changes a share by 10 to 60% of itself, and typically moves a centre by 0.1 eV, or by 0.3 for an early metal's d and 0.7 for a metal's p."}, "notes": ["Our DFT code projects the states on free atoms' orbitals, made orthogonal by Löwdin's method, and our own script averages over energy, so counts and shares are approximate.", "A shell's centre is the mean energy of the middle 80% of its filled states, over all its element's atoms, and its marks are the means around their 10% and 90% points. Its count includes its share of the bonds, so a formally empty shell has one too.", "What a shell has below the lowest energy that is counted, as in the 2s bands of N, O and F, is left out, so its count can be short.", "Energies are from the valence-band top, and states are counted down to −12 eV, or −17 for Rb 4p. A shell may have gaps between its marks, so its centre is a mean and needn't be a level. Weight in a distant band can pull a mark far out, and the centre too.", "The shares of the highest filled and the lowest empty state are means over any states that are degenerate with them. Those within 0.3 eV can differ, since a flatter band nearby can outweigh that state.", "The rest of the states lies in shells that aren't named, such as most elements' outer s, or in no orbital, as between the atoms. Most metals' empty p shells aren't projected on, so their neighbours' counts and shares take in part of that weight.", "These states are calculated without spin–orbit coupling, which would split Rb 4p.", "The remaining notes are on the crystal's structure and ground state.", "r²SCAN can choose the wrong magnetic order, or give one to a crystal that really has none."], "caution": "The crystal's structure or ground state is in some doubt; see the notes after the results.", "values": {"filled_shells": {"Rb 4p": {"electrons_per_atom": 6.0, "centre_eV": -10.61, "lower_mark_eV": -10.7, "upper_mark_eV": -10.5}, "Tc 4d": {"electrons_per_atom": 4.7, "centre_eV": -5.08, "lower_mark_eV": -7.0, "upper_mark_eV": -0.8}, "O 2p": {"electrons_per_atom": 4.8, "centre_eV": -4.3, "lower_mark_eV": -6.6, "upper_mark_eV": -2.4}}, "shares_within_0.3_eV_of_the_valence_band_top_percent": {"Tc 4d": 53, "O 2p": 43, "the rest": 3}, "shares_within_0.3_eV_of_the_conduction_band_bottom_percent": {"Tc 4d": 63, "O 2p": 33, "the rest": 4}, "shares_of_the_highest_filled_state_percent": {"Tc 4d": 53, "O 2p": 45, "the rest": 2}, "shares_of_the_lowest_empty_state_percent": {"Tc 4d": 60, "O 2p": 34, "the rest": 6}}, "structure": {"cell": {"a": 5.121, "b": 6.24, "c": 6.718, "alpha": 114.88, "beta": 98.5, "gamma": 91.96}, "sites": [["Rb", "2i", 0.2455, 0.321, 0.1751], ["Tc", "2i", 0.2284, 0.9717, 0.5547], ["O", "2i", 0.01, 0.778, 0.2889], ["O", "2i", 0.2555, 0.8816, 0.7706], ["O", "2i", 0.4636, 0.2142, 0.5689]], "relaxed_in": "r²SCAN", "starting_structure": "a calculated one from the Alexandria database"}, "ground_state": {"method": "r²SCAN", "program": "our DFT code", "energy_above_hull_meV_per_atom": 8, "magnetic_order": "antiferromagnetic"}, "notes_on_the_results": {"notes": ["The highest energy at which Rb 4p holds most of the states is −10.47 eV, and the next band begins 3.30 eV above that.", "The remaining notes are on the crystal's structure and ground state.", "Learned potentials relaxed some other structures of this formula and put them higher, and DFT didn't calculate them, so one may still be lower.", "Without a U, the gap in r²SCAN of a compound with moments on an open d shell can be several times too narrow."]}, "run_times": {"this_property": ["Our DFT code, r²SCAN single point with density of states (10 atoms, 5×5×5 k-mesh, 1,100-point k-mesh for the density of states, spin-polarised): 3.3 min on 16 vCPUs (Intel Xeon)."]}}